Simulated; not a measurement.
{"formula": "RbNpF5", "space_group": "C2/c", "property": "magnetic ordering temperature, exchange couplings and magnons", "method": {"name": "r²SCAN+U (U = 1 eV on Np) fit to collinear orders' energies, with a classical Monte Carlo", "program": "The DFT code and UppASD 6.0.2", "known_error": "Our tests had too few crystals with such spins to give its error."}, "notes": ["These values belong to the calculated collinear order, which may well not be the real one, and another order would have others.", "The couplings are from the energies of collinear orders, with the relaxed crystal held. 16 runs were made, in cells of up to 28 atoms. The k-meshes have 16 to 32 points.", "The Curie–Weiss temperature is much rougher than an ordering temperature, and can have the wrong sign where couplings compete.", "With the same couplings, quantum spins S would have mean-field and Curie–Weiss temperatures (S + 1)/S times as large as these classical ones.", "With a U the couplings and magnons may still be too strong. Classical spins order too low, which can hide that in the temperature.", "The remaining notes are on the crystal's structure and ground state.", "The ground state's moments on neptunium are the spins alone, without the orbital moments that spin–orbit coupling brings. The real moments on neptunium, and their order, may be quite different, or they may vanish.", "With spin–orbit coupling a gap in r²SCAN+U is usually too narrow, so it needn't be nearer the real one than the gap without.", "r²SCAN+U can choose the wrong magnetic order, or give one to a crystal that really has none."], "caution": "Some of these results are doubtful; see the notes after them.", "values": {"neel_temperature_K": null}, "structure": {"cell": {"a": 10.71, "b": 7.8, "c": 9.037, "beta": 114.79}, "sites": [["Rb", "4e", 0, 0.4764, 0.25], ["Np", "4a", 0, 0, 0], ["F", "4e", 0, 0.0414, 0.25], ["F", "8f", 0.0055, 0.2737, 0.9806], ["F", "8f", 0.2172, 0.0086, 0.6087]], "relaxed_in": "r²SCAN+U (U = 1 eV on Np)", "starting_structure": "a calculated one from the Alexandria database"}, "ground_state": {"method": "r²SCAN+U", "program": "dft", "energy_above_hull_meV_per_atom": 80, "magnetic_order": "antiferromagnetic"}, "notes_on_the_results": {"notes": ["Because of the f moments of Np, none of the figures below is given as a value.", "They are fitted to E = −Σ J e·e over pairs of unit vectors, so a positive J favours parallel spins. There are 7 couplings, out to 9.0 Å, which take in those of longer bonds. Of the couplings, 3 are too small to tell from none, and taken as none. The fit misses the energies by 0.00 meV per spin, where those energies span 0.89 meV per spin. The spins are Np 3.0 μB, by the orders' net moments. Spin–orbit coupling is left out, and the functional describes the f moments of Np badly, so what follows may be far from the truth.", "The chief couplings in meV, each with the first atom's number of such neighbours and how their spins lie: Np–Np −0.44 (2 at 4.52 Å, opposed), 0.00 (2 at 7.80 Å, parallel), 0.00 (4 at 9.01 Å, opposed), 0.00 (2 at 9.04 Å, parallel).", "All of one atom's couplings add up to: Np +0.89 meV. In such a sum each counts as positive where it favours this order. In the model, parallel spins lie 0.89 meV per spin above this order, with the structure held.", "In the model this order is stable against every small turn, so no spiral, canting or other order lies lower.", "In a classical Monte Carlo (UppASD) it orders at 0.22 K, against 3.4 K in mean field. Its couplings of over a twentieth of the strongest join the spins only into chains. The Monte Carlo's figure then rests on what little holds the order together, and on the shape of the sample that was simulated, so it isn't given as a value. Whether and where the real crystal orders would also depend on quantum fluctuations and on the anisotropy, which is left out. The Curie–Weiss temperature is −3.5 K for these classical spins.", "Magnons, by UppASD's linear spin-wave theory without anisotropy: their band is 0.59 meV wide, and long waves travel at 0.41 km/s in the fastest direction. The long waves' speed in the slowest direction couldn't be settled."]}, "run_times": {"this_property": ["r²SCAN+U single point, 15 runs (spin-polarised): from 28 s (14 atoms, 32 k-points) to 74 s (28 atoms, 18 k-points) on 16 vCPUs (Intel Xeon), summing to 14 min.", "r²SCAN+U single point (14 atoms, 32 k-points, spin-polarised): 57 s on 4 vCPUs (Intel Xeon).", "UppASD, classical Heisenberg Monte Carlo temperature scan with the model's ground state and spin waves (2 spins and 10 couplings per cell, supercells of some thousands of spins): 19 s on 16 vCPUs (Intel Xeon).", "Together these used 3.8 vCPU-hours."]}}